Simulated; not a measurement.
{"material": "amorphous Ga₀.₈Mg₀.₂O₁.₀₂N₀.₂₅ on 4H-SiC", "family": "amorphous insulators on GaN and silicon carbide", "design": {"channel": "4H-SiC", "host": "Ga", "guest": "Mg", "share": 0.2, "nitrogen": 0.2}, "what": "one periodic stack of amorphous Ga₀.₈Mg₀.₂O₁.₀₂N₀.₂₅ and 4H-SiC(0001), with two interfaces", "formula": "Ga44Mg11C120H24N16O65Si120", "method": "Quenched from the melt with the learned potential PET-MAD, and partly relaxed in r²SCAN with the channel's inner planes held. The barriers use this stack's line-up, HSE06 edges for the channel, and dielectric-dependent PBE0 edges for the vibrating glass. The channel is two mirrored halves, whose backs are capped with hydrogen and face each other across a gap.", "check_against_measurements": {"summary": "Barriers for holes were compared with 18 photoemission values from three groups, mostly of simple oxides on GaN. A change of insulator within one group's values was 0.63 eV off, against 1.03 eV for predicting no change, but among the metal oxides alone it was hardly better than predicting no change. Barriers for electrons failed the same check (1.6 eV off, no better than no change), and oxynitrides, the interface's own dipole and the other properties are unchecked.", "properties": {"barrier for holes": {"bar": "missed, with an error in a change of 0.63 eV, where 0.5 was allowed and predicting no change gives 1.03", "least_change_taken_as_resolved": "0.65 eV"}}, "failed": {"barrier for electrons": "an error in a change of 1.63 eV, against a bar of 0.50 and 1.60 for predicting no change"}}, "known_limit": "Against 12 measured cases on GaN and SiC, ten of this method's conduction edges were within about 0.8 eV, as often high as low. MgO's was about 3 eV too low, and that of an oxide of Al and Ti 1.5 eV too high. So a change in the barrier for electrons between insulators was no better than predicting none.", "caveats": ["By our own rule, a cell is partly crystallised if its cations' strongest Bragg peak is over half a perfect crystal's. Glassy ones have 0.15 to 0.4 of it, and some lie between.", "The hybrid's gaps of these glasses can miss those of real films by about 2 eV either way. Silica's is 9.9 eV against a measured 8.9 (Afanas'ev and Stesmans, 2000), and MgO's barriers on GaN are 2.3 eV for holes and 0.1 for electrons, against a measured 1.2 and 2.8 (Supardan and colleagues, 2019)."], "quench_ps": 13.8, "partly_crystallised": false, "strongest_bragg_peak_of_the_cations": 0.221, "barriers_ev": {"electrons": -1.084, "holes": 1.929}, "r2scan_gap_at_one_k_point_ev": 1.702, "largest_force_left_ev_angstrom": 0.065, "structure_from_learned_potential": {"lattice_angstrom": [[9.228, 5.328, 0.0], [-9.228, 5.328, 0.0], [0.0, 0.0, 46.846]], "sites_fractional": [["Si", 0.9934, 0.5028, 0.5849], ["Si", 0.1689, 0.8371, 0.5837], ["Si", 0.998, 0.0014, 0.5862], ["Si", 0.1637, 0.3368, 0.5836], ["Si", 0.3314, 0.6696, 0.5831], ["Si", 0.334, 0.1714, 0.5847], ["Si", 0.498, 0.5025, 0.584], ["Si", 0.6659, 0.8376, 0.5848], ["Si", 0.5001, 0.0018, 0.5855], ["Si", 0.663, 0.3378, 0.5862], ["Si", 0.8281, 0.6709, 0.5855], ["Si", 0.8339, 0.1723, 0.587], ["C", 0.1638, 0.6676, 0.5709], ["C", 0.335, 0.0038, 0.5716], ["C", 0.1647, 0.1684, 0.5721], ["C", 0.3316, 0.5025, 0.5707], ["C", 0.4992, 0.8366, 0.5713], ["C", 0.4989, 0.3365, 0.5709], ["C", 0.6643, 0.6706, 0.5712], ["C", 0.8329, 0.0048, 0.5724], ["C", 0.6662, 0.1698, 0.573], ["C", 0.8288, 0.5035, 0.5718], ["C", 0.9994, 0.8356, 0.572], ["C", 0.9966, 0.3366, 0.5716], ["Si", 0.1656, 0.6663, 0.5309], ["Si", 0.334, 0.0008, 0.5312], ["Si", 0.1661, 0.1666, 0.5315], ["Si", 0.3331, 0.5003, 0.5308], ["Si", 0.5002, 0.8342, 0.5311], ["Si", 0.5002, 0.3339, 0.5311], ["Si", 0.6666, 0.6673, 0.5312], ["Si", 0.8334, 0.0012, 0.5318], ["Si", 0.6668, 0.1673, 0.532], ["Si", 0.8323, 0.5005, 0.5316], ["Si", 0.9996, 0.8335, 0.5315], ["Si", 0.9988, 0.3335, 0.5314], ["C", 0.1667, 0.5, 0.5179], ["C", 0.3333, 0.8333, 0.5179], ["C", 0.1667, 1.0, 0.5179], ["C", 0.3333, 0.3333, 0.5179], ["C", 0.5, 0.6667, 0.5179], ["C", 0.5, 0.1667, 0.5179], ["C", 0.6667, 0.5, 0.5179], ["C", 0.8333, 0.8333, 0.5179], ["C", 0.6667, 1.0, 0.5179], ["C", 0.8333, 0.3333, 0.5179], ["C", 0.0, 0.6667, 0.5179], ["C", 0.0, 0.1667, 0.5179], ["Si", 0.1667, 0.5, 0.4775], ["Si", 0.3333, 0.8333, 0.4775], ["Si", 0.1667, 1.0, 0.4775], ["Si", 0.3333, 0.3333, 0.4775], ["Si", 0.5, 0.6667, 0.4775], ["Si", 0.5, 0.1667, 0.4775], ["Si", 0.6667, 0.5, 0.4775], ["Si", 0.8333, 0.8333, 0.4775], ["Si", 0.6667, 1.0, 0.4775], ["Si", 0.8333, 0.3333, 0.4775], ["Si", 0.0, 0.6667, 0.4775], ["Si", 0.0, 0.1667, 0.4775], ["C", 0.1667, 0.6667, 0.464], ["C", 0.3333, 0.0, 0.464], ["C", 0.1667, 0.1667, 0.464], ["C", 0.3333, 0.5, 0.464], ["C", 0.5, 0.8333, 0.464], ["C", 0.5, 0.3333, 0.464], ["C", 0.6667, 0.6667, 0.464], ["C", 0.8333, 0.0, 0.464], ["C", 0.6667, 0.1667, 0.464], ["C", 0.8333, 0.5, 0.464], ["C", 0.0, 0.8333, 0.464], ["C", 0.0, 0.3333, 0.464], ["Si", 0.1667, 0.6667, 0.4237], ["Si", 0.3333, 0.0, 0.4237], ["Si", 0.1667, 0.1667, 0.4237], ["Si", 0.3333, 0.5, 0.4237], ["Si", 0.5, 0.8333, 0.4237], ["Si", 0.5, 0.3333, 0.4237], ["Si", 0.6667, 0.6667, 0.4237], ["Si", 0.8333, 0.0, 0.4237], ["Si", 0.6667, 0.1667, 0.4237], ["Si", 0.8333, 0.5, 0.4237], ["Si", 0.0, 0.8333, 0.4237], ["Si", 0.0, 0.3333, 0.4237], ["C", 1.0, 0.5, 0.4104], ["C", 0.1667, 0.8333, 0.4104], ["C", 0.0, 0.0, 0.4104], ["C", 0.1667, 0.3333, 0.4104], ["C", 0.3333, 0.6667, 0.4104], ["C", 0.3333, 0.1667, 0.4104], ["C", 0.5, 0.5, 0.4104], ["C", 0.6667, 0.8333, 0.4104], ["C", 0.5, 1.0, 0.4104], ["C", 0.6667, 0.3333, 0.4104], ["C", 0.8333, 0.6667, 0.4104], ["C", 0.8333, 0.1667, 0.4104], ["Si", 1.0, 0.5, 0.37], ["Si", 0.1667, 0.8333, 0.37], ["Si", 0.0, 0.0, 0.37], ["Si", 0.1667, 0.3333, 0.37], ["Si", 0.3333, 0.6667, 0.37], ["Si", 0.3333, 0.1667, 0.37], ["Si", 0.5, 0.5, 0.37], ["Si", 0.6667, 0.8333, 0.37], ["Si", 0.5, 1.0, 0.37], ["Si", 0.6667, 0.3333, 0.37], ["Si", 0.8333, 0.6667, 0.37], ["Si", 0.8333, 0.1667, 0.37], ["C", 0.1667, 0.6667, 0.3565], ["C", 0.3333, 0.0, 0.3565], ["C", 0.1667, 0.1667, 0.3565], ["C", 0.3333, 0.5, 0.3565], ["C", 0.5, 0.8333, 0.3565], ["C", 0.5, 0.3333, 0.3565], ["C", 0.6667, 0.6667, 0.3565], ["C", 0.8333, 0.0, 0.3565], ["C", 0.6667, 0.1667, 0.3565], ["C", 0.8333, 0.5, 0.3565], ["C", 0.0, 0.8333, 0.3565], ["C", 0.0, 0.3333, 0.3565], ["H", 0.1667, 0.6667, 0.3337], ["H", 0.3333, 0.0, 0.3337], ["H", 0.1667, 0.1667, 0.3337], ["H", 0.3333, 0.5, 0.3337], ["H", 0.5, 0.8333, 0.3337], ["H", 0.5, 0.3333, 0.3337], ["H", 0.6667, 0.6667, 0.3337], ["H", 0.8333, 0.0, 0.3337], ["H", 0.6667, 0.1667, 0.3337], ["H", 0.8333, 0.5, 0.3337], ["H", 0.0, 0.8333, 0.3337], ["H", 0.0, 0.3333, 0.3337], ["Si", 0.0011, 0.503, 0.9999], ["Si", 0.1711, 0.8397, 0.9979], ["Si", 0.0042, 0.0028, 0.0007], ["Si", 0.1643, 0.3342, 1.0], ["Si", 0.3335, 0.6685, 0.0026], ["Si", 0.3353, 0.1692, 0.0004], ["Si", 0.5026, 0.5027, 0.9991], ["Si", 0.6733, 0.8385, 0.0013], ["Si", 0.4992, 0.9988, 0.9987], ["Si", 0.6677, 0.3377, 0.9991], ["Si", 0.839, 0.6716, 0.9998], ["Si", 0.8331, 0.1684, 0.0003], ["C", 0.1674, 0.6709, 0.0134], ["C", 0.336, 0.0025, 0.0129], ["C", 0.1691, 0.1705, 0.0139], ["C", 0.3338, 0.5001, 0.0133], ["C", 0.5022, 0.8357, 0.0138], ["C", 0.5016, 0.3369, 0.0131], ["C", 0.669, 0.668, 0.0133], ["C", 0.8376, 0.0046, 0.014], ["C", 0.6654, 0.1676, 0.0123], ["C", 0.8347, 0.502, 0.0133], ["C", 0.0046, 0.8368, 0.0133], ["C", 0.9995, 0.3352, 0.0135], ["Si", 0.1663, 0.6677, 0.0537], ["Si", 0.3336, 0.0001, 0.0534], ["Si", 0.1671, 0.1675, 0.0538], ["Si", 0.3334, 0.4994, 0.0538], ["Si", 0.5003, 0.8341, 0.054], ["Si", 0.5004, 0.3343, 0.0535], ["Si", 0.6669, 0.6663, 0.0536], ["Si", 0.8343, 0.0009, 0.054], ["Si", 0.6661, 0.1668, 0.0532], ["Si", 0.8335, 0.5002, 0.0535], ["Si", 0.0011, 0.8338, 0.0535], ["Si", 0.9999, 0.3336, 0.0537], ["C", 0.1667, 0.5, 0.0671], ["C", 0.3333, 0.8333, 0.0671], ["C", 0.1667, 1.0, 0.0671], ["C", 0.3333, 0.3333, 0.0671], ["C", 0.5, 0.6667, 0.0671], ["C", 0.5, 0.1667, 0.0671], ["C", 0.6667, 0.5, 0.0671], ["C", 0.8333, 0.8333, 0.0671], ["C", 0.6667, 1.0, 0.0671], ["C", 0.8333, 0.3333, 0.0671], ["C", 0.0, 0.6667, 0.0671], ["C", 0.0, 0.1667, 0.0671], ["Si", 0.1667, 0.5, 0.1075], ["Si", 0.3333, 0.8333, 0.1075], ["Si", 0.1667, 1.0, 0.1075], ["Si", 0.3333, 0.3333, 0.1075], ["Si", 0.5, 0.6667, 0.1075], ["Si", 0.5, 0.1667, 0.1075], ["Si", 0.6667, 0.5, 0.1075], ["Si", 0.8333, 0.8333, 0.1075], ["Si", 0.6667, 1.0, 0.1075], ["Si", 0.8333, 0.3333, 0.1075], ["Si", 0.0, 0.6667, 0.1075], ["Si", 0.0, 0.1667, 0.1075], ["C", 0.1667, 0.6667, 0.121], ["C", 0.3333, 0.0, 0.121], ["C", 0.1667, 0.1667, 0.121], ["C", 0.3333, 0.5, 0.121], ["C", 0.5, 0.8333, 0.121], ["C", 0.5, 0.3333, 0.121], ["C", 0.6667, 0.6667, 0.121], ["C", 0.8333, 0.0, 0.121], ["C", 0.6667, 0.1667, 0.121], ["C", 0.8333, 0.5, 0.121], ["C", 0.0, 0.8333, 0.121], ["C", 0.0, 0.3333, 0.121], ["Si", 0.1667, 0.6667, 0.1613], ["Si", 0.3333, 0.0, 0.1613], ["Si", 0.1667, 0.1667, 0.1613], ["Si", 0.3333, 0.5, 0.1613], ["Si", 0.5, 0.8333, 0.1613], ["Si", 0.5, 0.3333, 0.1613], ["Si", 0.6667, 0.6667, 0.1613], ["Si", 0.8333, 0.0, 0.1613], ["Si", 0.6667, 0.1667, 0.1613], ["Si", 0.8333, 0.5, 0.1613], ["Si", 0.0, 0.8333, 0.1613], ["Si", 0.0, 0.3333, 0.1613], ["C", 1.0, 0.5, 0.1746], ["C", 0.1667, 0.8333, 0.1746], ["C", 0.0, 0.0, 0.1746], ["C", 0.1667, 0.3333, 0.1746], ["C", 0.3333, 0.6667, 0.1746], ["C", 0.3333, 0.1667, 0.1746], ["C", 0.5, 0.5, 0.1746], ["C", 0.6667, 0.8333, 0.1746], ["C", 0.5, 1.0, 0.1746], ["C", 0.6667, 0.3333, 0.1746], ["C", 0.8333, 0.6667, 0.1746], ["C", 0.8333, 0.1667, 0.1746], ["Si", 1.0, 0.5, 0.215], ["Si", 0.1667, 0.8333, 0.215], ["Si", 0.0, 0.0, 0.215], ["Si", 0.1667, 0.3333, 0.215], ["Si", 0.3333, 0.6667, 0.215], ["Si", 0.3333, 0.1667, 0.215], ["Si", 0.5, 0.5, 0.215], ["Si", 0.6667, 0.8333, 0.215], ["Si", 0.5, 1.0, 0.215], ["Si", 0.6667, 0.3333, 0.215], ["Si", 0.8333, 0.6667, 0.215], ["Si", 0.8333, 0.1667, 0.215], ["C", 0.1667, 0.6667, 0.2285], ["C", 0.3333, 0.0, 0.2285], ["C", 0.1667, 0.1667, 0.2285], ["C", 0.3333, 0.5, 0.2285], ["C", 0.5, 0.8333, 0.2285], ["C", 0.5, 0.3333, 0.2285], ["C", 0.6667, 0.6667, 0.2285], ["C", 0.8333, 0.0, 0.2285], ["C", 0.6667, 0.1667, 0.2285], ["C", 0.8333, 0.5, 0.2285], ["C", 0.0, 0.8333, 0.2285], ["C", 0.0, 0.3333, 0.2285], ["H", 0.1667, 0.6667, 0.2513], ["H", 0.3333, 0.0, 0.2513], ["H", 0.1667, 0.1667, 0.2513], ["H", 0.3333, 0.5, 0.2513], ["H", 0.5, 0.8333, 0.2513], ["H", 0.5, 0.3333, 0.2513], ["H", 0.6667, 0.6667, 0.2513], ["H", 0.8333, 0.0, 0.2513], ["H", 0.6667, 0.1667, 0.2513], ["H", 0.8333, 0.5, 0.2513], ["H", 0.0, 0.8333, 0.2513], ["H", 0.0, 0.3333, 0.2513], ["Ga", 0.2152, 0.0198, 0.935], ["Ga", 0.3336, 0.8523, 0.6472], ["O", 0.3369, 0.6666, 0.9669], ["O", 0.4084, 0.9826, 0.7839], ["O", 0.0406, 0.5717, 0.7128], ["Mg", 0.1612, 0.2854, 0.8955], ["Ga", 0.8456, 0.2726, 0.7929], ["Ga", 0.1692, 0.5101, 0.945], ["O", 0.3202, 0.5018, 0.6625], ["Ga", 0.3427, 0.8383, 0.9378], ["Ga", 0.155, 0.0085, 0.6663], ["N", 0.7845, 0.495, 0.8565], ["Ga", 0.4625, 0.5205, 0.689], ["Ga", 0.8217, 0.3539, 0.6462], ["O", 0.185, 0.6727, 0.6632], ["O", 0.6702, 0.216, 0.8104], ["N", 0.503, 0.5077, 0.9609], ["O", 0.1535, 0.177, 0.664], ["O", 0.4876, 0.3575, 0.669], ["Ga", 0.8491, 0.1886, 0.8938], ["O", 0.8644, 0.7748, 0.7165], ["O", 0.1773, 0.0172, 0.7084], ["Ga", 0.8878, 0.6982, 0.779], ["Ga", 0.8272, 0.8474, 0.6442], ["Ga", 0.5269, 0.0209, 0.8159], ["O", 0.0567, 0.8491, 0.7608], ["O", 0.1127, 0.0572, 0.8088], ["O", 0.4937, 0.504, 0.6189], ["Ga", 0.5209, 0.6928, 0.9512], ["N", 0.6576, 0.3429, 0.6229], ["Ga", 0.1632, 0.4861, 0.7895], ["Ga", 0.8458, 0.4378, 0.891], ["N", 0.9529, 0.1071, 0.9089], ["Ga", 0.0183, 0.8884, 0.8333], ["Mg", 0.618, 0.369, 0.7017], ["O", 0.3483, 0.604, 0.7119], ["O", 0.8478, 0.6732, 0.9653], ["O", 0.1775, 0.8333, 0.619], ["O", 0.7126, 0.1337, 0.7566], ["Ga", 0.3299, 0.3375, 0.9458], ["O", 0.8309, 0.1656, 0.9647], ["Ga", 0.7823, 0.0233, 0.7427], ["N", 0.0025, 0.395, 0.8852], ["O", 0.0388, 0.8753, 0.9156], ["N", 0.8257, 0.9983, 0.6687], ["O", 0.7162, 0.7101, 0.7742], ["Ga", 0.9847, 0.175, 0.6559], ["Ga", 0.2395, 0.1781, 0.8379], ["O", 0.343, 0.1813, 0.6193], ["O", 0.1599, 0.2809, 0.8539], ["Ga", 0.012, 0.7046, 0.9392], ["O", 0.4249, 0.2917, 0.8282], ["Ga", 0.0229, 0.9355, 0.7316], ["O", 0.8596, 0.5634, 0.918], ["Mg", 0.9319, 0.6593, 0.6955], ["O", 0.4983, 0.9929, 0.9632], ["Ga", 0.1592, 0.5054, 0.6377], ["O", 0.4943, 0.8468, 0.6694], ["O", 0.0123, 0.0115, 0.966], ["Ga", 0.2804, 0.926, 0.8715], ["O", 0.9707, 0.0663, 0.7481], ["O", 0.2922, 0.4753, 0.9147], ["O", 0.1646, 0.3473, 0.6185], ["O", 0.6649, 0.184, 0.6663], ["O", 0.1635, 0.0098, 0.8612], ["Ga", 0.9833, 0.147, 0.9482], ["O", 0.987, 0.3557, 0.7639], ["O", 0.5649, 0.5106, 0.7203], ["O", 0.3346, 0.1749, 0.9654], ["O", 0.8275, 0.1431, 0.8549], ["Ga", 0.7932, 0.9843, 0.8335], ["O", 0.8367, 0.5325, 0.759], ["N", 0.0097, 0.439, 0.8185], ["O", 0.3671, 0.6529, 0.8645], ["Ga", 0.1705, 0.5412, 0.6924], ["O", 0.3353, 0.9662, 0.91], ["Ga", 0.7156, 0.6324, 0.8619], ["O", 0.4971, 0.9954, 0.6213], ["Mg", 0.5987, 0.2917, 0.841], ["O", 0.8397, 0.1852, 0.6226], ["Ga", 0.4554, 0.626, 0.8958], ["O", 0.3303, 0.6717, 0.6184], ["Ga", 0.4974, 0.1828, 0.6436], ["Ga", 0.519, 0.0745, 0.7521], ["Ga", 0.6705, 0.0178, 0.6552], ["Ga", 0.9544, 0.9465, 0.892], ["O", 0.7911, 0.4874, 0.6731], ["Ga", 0.0016, 0.6884, 0.636], ["Ga", 0.0002, 0.5276, 0.7502], ["O", 0.8881, 0.1176, 0.8017], ["Mg", 0.1789, 0.6013, 0.8834], ["Ga", 0.0601, 0.1597, 0.7839], ["N", 0.0038, 0.7375, 0.8117], ["O", 0.4023, 0.6199, 0.7962], ["Mg", 0.1983, 0.8288, 0.7831], ["O", 0.678, 0.8422, 0.9668], ["N", 0.1549, 0.3321, 0.9622], ["N", 0.6036, 0.8876, 0.8157], ["N", 0.1822, 0.8502, 0.9609], ["Ga", 0.5778, 0.7748, 0.7798], ["O", 0.2579, 0.1984, 0.9169], ["O", 0.5758, 0.5987, 0.8343], ["Ga", 0.0109, 0.3227, 0.848], ["O", 0.4831, 0.7775, 0.9205], ["Mg", 0.3179, 0.3293, 0.6422], ["O", 0.218, 0.3424, 0.7891], ["O", 0.6186, 0.612, 0.8967], ["O", 0.0128, 0.5105, 0.9651], ["O", 0.6302, 0.653, 0.6665], ["Ga", 0.4808, 0.7036, 0.8333], ["Ga", 0.3636, 0.0452, 0.7046], ["N", 0.619, 0.832, 0.7383], ["N", 0.9905, 0.5087, 0.6221], ["Mg", 0.6924, 0.5171, 0.9422], ["Mg", 0.4251, 0.4463, 0.8068], ["O", 0.7191, 0.2408, 0.9063], ["O", 0.1761, 0.6607, 0.9224], ["O", 0.6612, 0.837, 0.62], ["O", 0.0041, 0.8152, 0.6651], ["N", 0.3432, 0.0216, 0.665], ["O", 0.502, 0.1973, 0.7265], ["O", 0.0239, 0.3682, 0.6678], ["O", 0.1721, 0.6422, 0.7706], ["O", 0.9886, 0.9951, 0.6208], ["Mg", 0.4932, 0.6769, 0.6412], ["Ga", 0.6883, 0.6919, 0.7334], ["Mg", 0.6606, 0.1739, 0.9455], ["Ga", 0.975, 0.5875, 0.8363], ["N", 0.8235, 0.6778, 0.6226], ["Ga", 0.66, 0.5121, 0.644], ["O", 0.4447, 0.0389, 0.8489], ["O", 0.665, 0.34, 0.9643], ["Ga", 0.4686, 0.8029, 0.7101], ["N", 0.8532, 0.862, 0.8559], ["O", 0.1432, 0.7327, 0.861], ["O", 0.4051, 0.9199, 0.7255]]}, "structure_after_r2scan": {"lattice_angstrom": [[9.228, 5.328, 0.0], [-9.228, 5.328, 0.0], [0.0, 0.0, 46.846]], "sites_fractional": [["Si", 0.9938, 0.4993, 0.5847], ["Si", 0.1687, 0.8341, 0.5839], ["Si", 0.9971, 0.9989, 0.5863], ["Si", 0.1641, 0.333, 0.5837], ["Si", 0.3312, 0.6667, 0.5833], ["Si", 0.3338, 0.1675, 0.5848], ["Si", 0.4975, 0.4989, 0.5842], ["Si", 0.6652, 0.8344, 0.5851], ["Si", 0.4992, 0.9983, 0.5851], ["Si", 0.663, 0.3338, 0.5861], ["Si", 0.8277, 0.6676, 0.5856], ["Si", 0.8334, 0.1678, 0.5866], ["C", 0.1639, 0.6652, 0.571], ["C", 0.3342, 0.0007, 0.5716], ["C", 0.1646, 0.1653, 0.5722], ["C", 0.3315, 0.4999, 0.571], ["C", 0.4988, 0.8333, 0.5715], ["C", 0.4987, 0.3335, 0.5711], ["C", 0.6637, 0.6677, 0.5715], ["C", 0.832, 0.0012, 0.5723], ["C", 0.6659, 0.1667, 0.5729], ["C", 0.8289, 0.5007, 0.5719], ["C", 0.9992, 0.8333, 0.5724], ["C", 0.9971, 0.3334, 0.5717], ["Si", 0.1658, 0.6659, 0.531], ["Si", 0.3337, 0.0002, 0.5312], ["Si", 0.1661, 0.166, 0.5315], ["Si", 0.3331, 0.4999, 0.5309], ["Si", 0.5001, 0.8335, 0.5311], ["Si", 0.5002, 0.3335, 0.5312], ["Si", 0.6664, 0.6668, 0.5313], ["Si", 0.8331, 0.0004, 0.5317], ["Si", 0.6667, 0.1667, 0.5319], ["Si", 0.8322, 0.5, 0.5315], ["Si", 0.9996, 0.8332, 0.5317], ["Si", 0.9989, 0.333, 0.5313], ["C", 0.1667, 0.5, 0.5179], ["C", 0.3333, 0.8333, 0.5179], ["C", 0.1667, 1.0, 0.5179], ["C", 0.3333, 0.3333, 0.5179], ["C", 0.5, 0.6667, 0.5179], ["C", 0.5, 0.1667, 0.5179], ["C", 0.6667, 0.5, 0.5179], ["C", 0.8333, 0.8333, 0.5179], ["C", 0.6667, 1.0, 0.5179], ["C", 0.8333, 0.3333, 0.5179], ["C", 0.0, 0.6667, 0.5179], ["C", 0.0, 0.1667, 0.5179], ["Si", 0.1667, 0.5, 0.4775], ["Si", 0.3333, 0.8333, 0.4775], ["Si", 0.1667, 1.0, 0.4775], ["Si", 0.3333, 0.3333, 0.4775], ["Si", 0.5, 0.6667, 0.4775], ["Si", 0.5, 0.1667, 0.4775], ["Si", 0.6667, 0.5, 0.4775], ["Si", 0.8333, 0.8333, 0.4775], ["Si", 0.6667, 1.0, 0.4775], ["Si", 0.8333, 0.3333, 0.4775], ["Si", 0.0, 0.6667, 0.4775], ["Si", 0.0, 0.1667, 0.4775], ["C", 0.1667, 0.6667, 0.464], ["C", 0.3333, 0.0, 0.464], ["C", 0.1667, 0.1667, 0.464], ["C", 0.3333, 0.5, 0.464], ["C", 0.5, 0.8333, 0.464], ["C", 0.5, 0.3333, 0.464], ["C", 0.6667, 0.6667, 0.464], ["C", 0.8333, 0.0, 0.464], ["C", 0.6667, 0.1667, 0.464], ["C", 0.8333, 0.5, 0.464], ["C", 0.0, 0.8333, 0.464], ["C", 0.0, 0.3333, 0.464], ["Si", 0.1667, 0.6667, 0.4237], ["Si", 0.3333, 0.0, 0.4237], ["Si", 0.1667, 0.1667, 0.4237], ["Si", 0.3333, 0.5, 0.4237], ["Si", 0.5, 0.8333, 0.4237], ["Si", 0.5, 0.3333, 0.4237], ["Si", 0.6667, 0.6667, 0.4237], ["Si", 0.8333, 0.0, 0.4237], ["Si", 0.6667, 0.1667, 0.4237], ["Si", 0.8333, 0.5, 0.4237], ["Si", 0.0, 0.8333, 0.4237], ["Si", 0.0, 0.3333, 0.4237], ["C", 1.0, 0.5, 0.4104], ["C", 0.1667, 0.8333, 0.4104], ["C", 0.0, 0.0, 0.4104], ["C", 0.1667, 0.3333, 0.4104], ["C", 0.3333, 0.6667, 0.4104], ["C", 0.3333, 0.1667, 0.4104], ["C", 0.5, 0.5, 0.4104], ["C", 0.6667, 0.8333, 0.4104], ["C", 0.5, 1.0, 0.4104], ["C", 0.6667, 0.3333, 0.4104], ["C", 0.8333, 0.6667, 0.4104], ["C", 0.8333, 0.1667, 0.4104], ["Si", 1.0, 0.5, 0.37], ["Si", 0.1667, 0.8333, 0.37], ["Si", 0.0, 0.0, 0.37], ["Si", 0.1667, 0.3333, 0.37], ["Si", 0.3333, 0.6667, 0.37], ["Si", 0.3333, 0.1667, 0.37], ["Si", 0.5, 0.5, 0.37], ["Si", 0.6667, 0.8333, 0.37], ["Si", 0.5, 1.0, 0.37], ["Si", 0.6667, 0.3333, 0.37], ["Si", 0.8333, 0.6667, 0.37], ["Si", 0.8333, 0.1667, 0.37], ["C", 0.1667, 0.6667, 0.3565], ["C", 0.3333, 0.0, 0.3565], ["C", 0.1667, 0.1667, 0.3565], ["C", 0.3333, 0.5, 0.3565], ["C", 0.5, 0.8333, 0.3565], ["C", 0.5, 0.3333, 0.3565], ["C", 0.6667, 0.6667, 0.3565], ["C", 0.8333, 0.0, 0.3565], ["C", 0.6667, 0.1667, 0.3565], ["C", 0.8333, 0.5, 0.3565], ["C", 0.0, 0.8333, 0.3565], ["C", 0.0, 0.3333, 0.3565], ["H", 0.1667, 0.6667, 0.3337], ["H", 0.3333, 0.0, 0.3337], ["H", 0.1667, 0.1667, 0.3337], ["H", 0.3333, 0.5, 0.3337], ["H", 0.5, 0.8333, 0.3337], ["H", 0.5, 0.3333, 0.3337], ["H", 0.6667, 0.6667, 0.3337], ["H", 0.8333, 0.0, 0.3337], ["H", 0.6667, 0.1667, 0.3337], ["H", 0.8333, 0.5, 0.3337], ["H", 0.0, 0.8333, 0.3337], ["H", 0.0, 0.3333, 0.3337], ["Si", 0.001, 0.5, 0.0001], ["Si", 0.1708, 0.8356, 0.9981], ["Si", 0.0036, 0.9985, 0.0009], ["Si", 0.1637, 0.33, 0.0001], ["Si", 0.3338, 0.6656, 0.0026], ["Si", 0.3348, 0.1653, 0.0005], ["Si", 0.5023, 0.4985, 0.999], ["Si", 0.6727, 0.8353, 0.0012], ["Si", 0.4987, 0.9952, 0.9987], ["Si", 0.6673, 0.3342, 0.9989], ["Si", 0.8382, 0.6678, 0.9996], ["Si", 0.8329, 0.1653, 0.0003], ["C", 0.1677, 0.6678, 0.0134], ["C", 0.3356, 0.9992, 0.0129], ["C", 0.1687, 0.1669, 0.0139], ["C", 0.3335, 0.4972, 0.0131], ["C", 0.502, 0.8327, 0.0137], ["C", 0.5013, 0.3333, 0.0131], ["C", 0.6689, 0.6653, 0.0131], ["C", 0.8371, 0.0016, 0.0139], ["C", 0.6654, 0.1648, 0.0121], ["C", 0.8342, 0.4991, 0.0131], ["C", 0.0037, 0.8329, 0.0132], ["C", 0.9993, 0.3324, 0.0134], ["Si", 0.1664, 0.6673, 0.0537], ["Si", 0.3335, 0.9995, 0.0534], ["Si", 0.167, 0.1669, 0.0539], ["Si", 0.3333, 0.4988, 0.0537], ["Si", 0.5003, 0.8337, 0.0539], ["Si", 0.5004, 0.3337, 0.0535], ["Si", 0.6668, 0.6657, 0.0535], ["Si", 0.8341, 0.0003, 0.0539], ["Si", 0.666, 0.1662, 0.0532], ["Si", 0.8333, 0.4996, 0.0534], ["Si", 0.0009, 0.8331, 0.0535], ["Si", 0.9997, 0.333, 0.0537], ["C", 0.1667, 0.5, 0.0671], ["C", 0.3333, 0.8333, 0.0671], ["C", 0.1667, 1.0, 0.0671], ["C", 0.3333, 0.3333, 0.0671], ["C", 0.5, 0.6667, 0.0671], ["C", 0.5, 0.1667, 0.0671], ["C", 0.6667, 0.5, 0.0671], ["C", 0.8333, 0.8333, 0.0671], ["C", 0.6667, 1.0, 0.0671], ["C", 0.8333, 0.3333, 0.0671], ["C", 0.0, 0.6667, 0.0671], ["C", 0.0, 0.1667, 0.0671], ["Si", 0.1667, 0.5, 0.1075], ["Si", 0.3333, 0.8333, 0.1075], ["Si", 0.1667, 1.0, 0.1075], ["Si", 0.3333, 0.3333, 0.1075], ["Si", 0.5, 0.6667, 0.1075], ["Si", 0.5, 0.1667, 0.1075], ["Si", 0.6667, 0.5, 0.1075], ["Si", 0.8333, 0.8333, 0.1075], ["Si", 0.6667, 1.0, 0.1075], ["Si", 0.8333, 0.3333, 0.1075], ["Si", 0.0, 0.6667, 0.1075], ["Si", 0.0, 0.1667, 0.1075], ["C", 0.1667, 0.6667, 0.121], ["C", 0.3333, 0.0, 0.121], ["C", 0.1667, 0.1667, 0.121], ["C", 0.3333, 0.5, 0.121], ["C", 0.5, 0.8333, 0.121], ["C", 0.5, 0.3333, 0.121], ["C", 0.6667, 0.6667, 0.121], ["C", 0.8333, 0.0, 0.121], ["C", 0.6667, 0.1667, 0.121], ["C", 0.8333, 0.5, 0.121], ["C", 0.0, 0.8333, 0.121], ["C", 0.0, 0.3333, 0.121], ["Si", 0.1667, 0.6667, 0.1613], ["Si", 0.3333, 0.0, 0.1613], ["Si", 0.1667, 0.1667, 0.1613], ["Si", 0.3333, 0.5, 0.1613], ["Si", 0.5, 0.8333, 0.1613], ["Si", 0.5, 0.3333, 0.1613], ["Si", 0.6667, 0.6667, 0.1613], ["Si", 0.8333, 0.0, 0.1613], ["Si", 0.6667, 0.1667, 0.1613], ["Si", 0.8333, 0.5, 0.1613], ["Si", 0.0, 0.8333, 0.1613], ["Si", 0.0, 0.3333, 0.1613], ["C", 1.0, 0.5, 0.1746], ["C", 0.1667, 0.8333, 0.1746], ["C", 0.0, 0.0, 0.1746], ["C", 0.1667, 0.3333, 0.1746], ["C", 0.3333, 0.6667, 0.1746], ["C", 0.3333, 0.1667, 0.1746], ["C", 0.5, 0.5, 0.1746], ["C", 0.6667, 0.8333, 0.1746], ["C", 0.5, 1.0, 0.1746], ["C", 0.6667, 0.3333, 0.1746], ["C", 0.8333, 0.6667, 0.1746], ["C", 0.8333, 0.1667, 0.1746], ["Si", 1.0, 0.5, 0.215], ["Si", 0.1667, 0.8333, 0.215], ["Si", 0.0, 0.0, 0.215], ["Si", 0.1667, 0.3333, 0.215], ["Si", 0.3333, 0.6667, 0.215], ["Si", 0.3333, 0.1667, 0.215], ["Si", 0.5, 0.5, 0.215], ["Si", 0.6667, 0.8333, 0.215], ["Si", 0.5, 1.0, 0.215], ["Si", 0.6667, 0.3333, 0.215], ["Si", 0.8333, 0.6667, 0.215], ["Si", 0.8333, 0.1667, 0.215], ["C", 0.1667, 0.6667, 0.2285], ["C", 0.3333, 0.0, 0.2285], ["C", 0.1667, 0.1667, 0.2285], ["C", 0.3333, 0.5, 0.2285], ["C", 0.5, 0.8333, 0.2285], ["C", 0.5, 0.3333, 0.2285], ["C", 0.6667, 0.6667, 0.2285], ["C", 0.8333, 0.0, 0.2285], ["C", 0.6667, 0.1667, 0.2285], ["C", 0.8333, 0.5, 0.2285], ["C", 0.0, 0.8333, 0.2285], ["C", 0.0, 0.3333, 0.2285], ["H", 0.1667, 0.6667, 0.2513], ["H", 0.3333, 0.0, 0.2513], ["H", 0.1667, 0.1667, 0.2513], ["H", 0.3333, 0.5, 0.2513], ["H", 0.5, 0.8333, 0.2513], ["H", 0.5, 0.3333, 0.2513], ["H", 0.6667, 0.6667, 0.2513], ["H", 0.8333, 0.0, 0.2513], ["H", 0.6667, 0.1667, 0.2513], ["H", 0.8333, 0.5, 0.2513], ["H", 0.0, 0.8333, 0.2513], ["H", 0.0, 0.3333, 0.2513], ["Ga", 0.2143, 0.0073, 0.935], ["Ga", 0.3328, 0.839, 0.6471], ["O", 0.3383, 0.6623, 0.9666], ["O", 0.4162, 0.9617, 0.7841], ["O", 0.0494, 0.5479, 0.7129], ["Mg", 0.1575, 0.2683, 0.8956], ["Ga", 0.8512, 0.2509, 0.7926], ["Ga", 0.1683, 0.5012, 0.9457], ["O", 0.319, 0.4912, 0.6636], ["Ga", 0.3416, 0.8264, 0.9385], ["Ga", 0.1604, 0.998, 0.6677], ["N", 0.791, 0.4755, 0.8564], ["Ga", 0.469, 0.5075, 0.6895], ["Ga", 0.8235, 0.3431, 0.6459], ["O", 0.1871, 0.6617, 0.6643], ["O", 0.6761, 0.1951, 0.8102], ["N", 0.5016, 0.5003, 0.9607], ["O", 0.1567, 0.1653, 0.6647], ["O", 0.49, 0.3519, 0.6696], ["Ga", 0.8458, 0.1702, 0.8938], ["O", 0.8754, 0.753, 0.7172], ["O", 0.1865, 0.0042, 0.7094], ["Ga", 0.8954, 0.6761, 0.7793], ["Ga", 0.8247, 0.8359, 0.645], ["Ga", 0.5356, 0.9994, 0.816], ["O", 0.065, 0.8265, 0.7612], ["O", 0.1163, 0.0344, 0.809], ["O", 0.4932, 0.4974, 0.6193], ["Ga", 0.5222, 0.685, 0.9512], ["N", 0.6583, 0.3344, 0.6232], ["Ga", 0.1676, 0.4615, 0.7898], ["Ga", 0.852, 0.4237, 0.8913], ["N", 0.948, 0.0892, 0.9097], ["Ga", 0.0246, 0.8675, 0.8342], ["Mg", 0.6232, 0.3533, 0.7011], ["O", 0.3593, 0.5903, 0.7127], ["O", 0.8467, 0.6661, 0.9649], ["O", 0.1766, 0.8262, 0.6192], ["O", 0.7201, 0.1127, 0.7565], ["Ga", 0.3286, 0.3277, 0.9456], ["O", 0.8311, 0.1614, 0.9647], ["Ga", 0.7911, 0.0065, 0.7408], ["N", 0.0044, 0.3742, 0.8852], ["O", 0.038, 0.8606, 0.9158], ["N", 0.8291, 0.9889, 0.6694], ["O", 0.7237, 0.6885, 0.7741], ["Ga", 0.9887, 0.1606, 0.6536], ["Ga", 0.2437, 0.157, 0.838], ["O", 0.3444, 0.1737, 0.6195], ["O", 0.1577, 0.2536, 0.8541], ["Ga", 0.0114, 0.6904, 0.9401], ["O", 0.4302, 0.2696, 0.8284], ["Ga", 0.0317, 0.9149, 0.7323], ["O", 0.8622, 0.5498, 0.9179], ["Mg", 0.9473, 0.6425, 0.6951], ["O", 0.4976, 0.9865, 0.9631], ["Ga", 0.1554, 0.4955, 0.6375], ["O", 0.4974, 0.8353, 0.6696], ["O", 0.0118, 0.0043, 0.9661], ["Ga", 0.2875, 0.9048, 0.8715], ["O", 0.9756, 0.0433, 0.7486], ["O", 0.293, 0.4602, 0.9136], ["O", 0.1655, 0.3394, 0.6188], ["O", 0.6658, 0.1721, 0.6662], ["O", 0.1742, 0.9883, 0.8604], ["Ga", 0.9806, 0.1377, 0.9487], ["O", 0.9951, 0.3324, 0.7639], ["O", 0.5729, 0.4947, 0.7204], ["O", 0.3331, 0.1679, 0.9655], ["O", 0.8267, 0.1201, 0.8552], ["Ga", 0.7986, 0.9636, 0.8337], ["O", 0.8461, 0.5079, 0.7604], ["N", 0.0134, 0.4162, 0.8185], ["O", 0.3748, 0.6311, 0.8638], ["Ga", 0.183, 0.5245, 0.6917], ["O", 0.3358, 0.9512, 0.91], ["Ga", 0.7221, 0.6118, 0.862], ["O", 0.4951, 0.9905, 0.6209], ["Mg", 0.604, 0.2684, 0.8414], ["O", 0.8398, 0.1765, 0.6223], ["Ga", 0.4612, 0.6078, 0.8959], ["O", 0.3302, 0.6668, 0.619], ["Ga", 0.4984, 0.1645, 0.642], ["Ga", 0.5266, 0.0568, 0.7524], ["Ga", 0.6733, 0.0063, 0.6559], ["Ga", 0.946, 0.9267, 0.8936], ["O", 0.7964, 0.4765, 0.6729], ["Ga", 0.0003, 0.681, 0.6357], ["Ga", 0.0089, 0.5048, 0.7501], ["O", 0.8961, 0.0992, 0.8026], ["Mg", 0.1878, 0.58, 0.884], ["Ga", 0.0653, 0.1375, 0.7843], ["N", 0.0085, 0.7167, 0.8124], ["O", 0.4127, 0.5984, 0.7956], ["Mg", 0.2056, 0.8062, 0.7836], ["O", 0.6763, 0.8373, 0.9666], ["N", 0.1542, 0.3248, 0.9619], ["N", 0.6114, 0.866, 0.8151], ["N", 0.1823, 0.841, 0.9608], ["Ga", 0.5871, 0.7552, 0.7794], ["O", 0.2567, 0.1849, 0.9168], ["O", 0.5836, 0.5771, 0.8342], ["Ga", 0.0112, 0.2985, 0.848], ["O", 0.486, 0.7621, 0.9193], ["Mg", 0.3196, 0.32, 0.6425], ["O", 0.2244, 0.3198, 0.7897], ["O", 0.6233, 0.5907, 0.8969], ["O", 0.0141, 0.5082, 0.9652], ["O", 0.6329, 0.6458, 0.6668], ["Ga", 0.4887, 0.6816, 0.8328], ["Ga", 0.3723, 0.0303, 0.7047], ["N", 0.6294, 0.8146, 0.7379], ["N", 0.9905, 0.5029, 0.6221], ["Mg", 0.6927, 0.5102, 0.9414], ["Mg", 0.4343, 0.4245, 0.8065], ["O", 0.7194, 0.2272, 0.906], ["O", 0.1781, 0.6477, 0.9221], ["O", 0.66, 0.8317, 0.6205], ["O", 0.0086, 0.805, 0.6658], ["N", 0.347, 0.01, 0.6653], ["O", 0.5107, 0.1816, 0.7267], ["O", 0.0235, 0.3529, 0.6666], ["O", 0.1789, 0.6192, 0.7713], ["O", 0.9846, 0.9933, 0.6212], ["Mg", 0.4931, 0.6677, 0.6415], ["Ga", 0.6981, 0.6742, 0.7333], ["Mg", 0.66, 0.1673, 0.9457], ["Ga", 0.9816, 0.5658, 0.8364], ["N", 0.8229, 0.671, 0.6229], ["Ga", 0.6607, 0.5015, 0.6441], ["O", 0.455, 0.015, 0.8493], ["O", 0.6645, 0.334, 0.964], ["Ga", 0.4784, 0.7884, 0.7102], ["N", 0.8579, 0.8426, 0.8566], ["O", 0.1529, 0.7101, 0.8608], ["O", 0.4137, 0.9044, 0.7255]]}, "definitions": "The barrier for holes is the channel's valence edge less the insulator's, and that for electrons is the insulator's conduction edge less the channel's. By our own rule, the glass's valence edge passes over one filled level for every 20 anions, which in oxides usually puts it 0.2 to 0.7 eV under the highest, and with nitrogen can put it further. Its conduction edge passes over up to as many empty levels that are spread over fewer than ten atoms.", "run_times": ["r²SCAN and HSE06 on the channel's crystal (8 atoms): 8 s on 16 vCPUs (Intel Xeon).", "melt, quench and vibrations of the glass with PET-MAD, 6 runs (125 atoms): 1,481 to 2,695 s each on 4 vCPUs (AMD EPYC, Intel Xeon).", "r²SCAN relaxation of the glass in the DFT code, 6 runs (125 atoms): 164 to 1,038 s each on 16 vCPUs (AMD EPYC, Intel Xeon).", "levels of the glass in the DFT code, once with HSE06 and twice with dielectric-dependent PBE0, 6 runs (125 atoms): 477 to 850 s each on 16 vCPUs (AMD EPYC, Intel Xeon).", "melt and quench of the insulator on the channel with PET-MAD, 10 runs (304 atoms): 759 to 2,053 s each on 16 vCPUs (AMD EPYC, Intel Xeon).", "r²SCAN relaxation of the stack in the DFT code, 10 runs (400 atoms): 301 to 910 s each on 16 vCPUs (AMD EPYC, Intel Xeon)."]}